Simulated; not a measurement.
{"formula": "Li4FeWTe2O12", "space_group": "P1", "property": "band gap", "method": {"name": "HSE06, without phonons or spin–orbit coupling", "program": "dft", "known_error": "In our tests on 44 magnetic insulators of 3d metals, HSE06 missed the measured gap, mostly an edge of absorption, by 0.7 eV on average, and was usually too wide."}, "notes": ["Spin–orbit coupling, which is left out, may change this gap.", "An atomic sphere holds only a third to three quarters of a 4d or 5d ion's spin.", "The remaining notes are on the crystal's structure and ground state.", "The gap in r²SCAN+U may be too narrow, but a U on Mo or W can also open a gap in a crystal that is really a metal.", "The magnetic orders were compared without spin–orbit coupling, which is strong on W, and can change which is lowest.", "r²SCAN+U can choose the wrong magnetic order, or give one to a crystal that really has none."], "caution": "Some of these results are doubtful; see the notes after them.", "structure": {"cell": {"a": 5.089, "b": 5.376, "c": 7.392, "alpha": 85.28, "beta": 89.96, "gamma": 89.69}, "sites": [["Li", "1a", 0, 0, 0], ["Li", "1a", 0.0051, 0.0257, 0.5337], ["Li", "1a", 0.5009, 0.3673, 0.9458], ["Li", "1a", 0.5087, 0.4736, 0.521], ["Fe", "1a", 0.0039, 0.4408, 0.7284], ["W", "1a", 0.5055, 0.916, 0.233], ["Te", "1a", 0.0053, 0.4232, 0.2273], ["Te", "1a", 0.5001, 0.9195, 0.731], ["O", "1a", 0.1271, 0.4015, 0.9857], ["O", "1a", 0.1825, 0.0997, 0.2922], ["O", "1a", 0.2017, 0.7427, 0.6564], ["O", "1a", 0.3152, 0.2219, 0.6671], ["O", "1a", 0.3258, 0.5949, 0.2868], ["O", "1a", 0.3775, 0.923, 0.9814], ["O", "1a", 0.6312, 0.9163, 0.4756], ["O", "1a", 0.6702, 0.6061, 0.7792], ["O", "1a", 0.6984, 0.2302, 0.1605], ["O", "1a", 0.8044, 0.0996, 0.7849], ["O", "1a", 0.8254, 0.7347, 0.1575], ["O", "1a", 0.8797, 0.4058, 0.4686]], "relaxed_in": "r²SCAN+U (U = 2.5 eV on Fe and 3 eV on W)", "starting_structure": "a calculated one from the Alexandria database"}, "values": {"band_gap_eV": 0.99, "gap_type": null, "least_direct_gap_eV": null, "band_gap_with_spin_orbit_eV": null, "sizes_of_the_largest_moments_within_atomic_spheres_μB": {"Fe": 4.01, "W": 0.37}}, "ground_state": {"method": "r²SCAN+U", "program": "dft", "energy_above_hull_meV_per_atom": 66, "band_gap_eV": 1.04, "band_gap_with_spin_orbit_eV": 1.05, "magnetic_order": "antiferromagnetic"}, "notes_on_the_results": {"notes": ["Whether the gap is direct is left open, since the calculated cell, of 40 atoms, is nearly 4 copies of a smaller one, whose bands it folds together.", "HSE06 can hold up moments and open a false gap in a compound of a 4d or 5d metal that is really a metal, as many ruthenates and molybdates are.", "HSE06 with spin–orbit coupling isn't set up here for magnets. The change that the coupling makes in r²SCAN+U would leave a gap of 0.99 eV, but what it does to this partly filled shell there needn't hold in HSE06.", "The remaining notes are on the crystal's structure and ground state.", "Against the structure on which the magnetic orders were first compared, the lowest one's relaxation shifts atoms by up to 0.08 Å."]}, "run_times": {"this_property": ["HSE06 single point, 2 runs (40 atoms, 16 k-points, spin-polarised): 4.2 to 4.3 min each on 16 vCPUs (Intel Xeon).", "PBEsol+U single point, 2 runs (40 atoms, 8 k-points, spin-polarised): 31 to 51 s each on 4 vCPUs (Intel Xeon).", "PBEsol+U search for the lowest filling of the orbitals (40 atoms, 8 k-points, spin-polarised, light settings): 4.3 min on 4 vCPUs (Intel Xeon).", "Together these used 2.6 vCPU-hours."]}}